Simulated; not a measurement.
{"formula": "CaNiSbO(PO4)2", "space_group": "Pnma", "property": "magnetic ground state among collinear orders", "method": {"name": "r²SCAN+U (U = 2.4 eV on Ni)", "program": "dft", "known_error": "On oxides and halides with a U in our tests, it told rightly whether a magnet has a net moment or is an antiferromagnet in 158 of 184, missed measured ordered moments by 0.3 μB on average, and gave an order to 10 of 11 that really have none. Its competing phases and elements may have used any of our builds. Put on one zero, their energies agreed within 0.13 meV per atom in nine of ten, but about one magnetic run in fifty ended in another state."}, "notes": ["The moments are spins alone, and a site's is that within a sphere whose radius is about 0.4 of its atom's shortest bond.", "A label such as O2 counts that element's sites, in the structure's order.", "The values with spin–orbit coupling rest on a further run, with no atom moved and the spins started along c. All the others leave it out.", "In our tests on oxides of divalent Mn or Ni, the gap in r²SCAN with a U was mostly too narrow, by up to 1.8 eV."], "caution": "Some of these results are doubtful; see the notes after them.", "values": {"magnetic_order": "antiferromagnetic", "kind_of_order_is_decided_in_this_method": true, "net_moment_μB_per_formula_unit": 0.0, "site_moments_μB": {"Ni": [1.73, -1.73], "Sb": [0.11, -0.11], "O2": [0.11, -0.11], "O4": [0.04, -0.04], "O5": [0.11, -0.11], "O7": [0.07, -0.07]}, "with_spin_orbit": {"sizes_of_spin_moments_μB": {"Ni": 1.73}}, "without_it_on_the_same_k_points": {"sizes_of_spin_moments_μB": {"Ni": 1.73}}, "list_of_orders": [{"order": "the ground state's order (spins opposed in none of the Ni–Ni pairs at 3.30 Å, none at 7.18 Å and all at 8.15 Å)", "energy_meV_per_magnetic_atom": -55}, {"order": "spins opposed in half of the Ni–Ni pairs at 3.30 Å, none at 7.18 Å and none at 8.15 Å", "energy_meV_per_magnetic_atom": -46}, {"order": "spins opposed in half of the Ni–Ni pairs at 3.30 Å, none at 7.18 Å and half at 8.15 Å", "energy_meV_per_magnetic_atom": -46}, {"order": "spins opposed in half of the Ni–Ni pairs at 3.30 Å, none at 7.18 Å and all at 8.15 Å", "energy_meV_per_magnetic_atom": -45}, {"order": "spins opposed in all of the Ni–Ni pairs at 3.30 Å, none at 7.18 Å and all at 8.15 Å", "energy_meV_per_magnetic_atom": -0.2}, {"order": "parallel spins", "energy_meV_per_magnetic_atom": 0}]}, "structure": {"cell": {"a": 14.59, "b": 6.61, "c": 7.159}, "sites": [["Ca", "4c", 0.2057, 0.25, 0.1052], ["Ni", "4a", 0, 0, 0], ["Sb", "4c", 0.1182, 0.25, 0.6359], ["P", "4c", 0.3161, 0.25, 0.6075], ["P", "4c", 0.4241, 0.25, 0.1346], ["O", "4c", 0.0671, 0.25, 0.8823], ["O", "4c", 0.2487, 0.25, 0.4385], ["O", "4c", 0.2469, 0.25, 0.7769], ["O", "4c", 0.4842, 0.25, 0.3085], ["O", "4c", 0.479, 0.25, 0.953], ["O", "8d", 0.1268, 0.5571, 0.1139], ["O", "8d", 0.143, 0.5678, 0.6335]], "relaxed_in": "r²SCAN+U (U = 2.4 eV on Ni)", "starting_structure": "a calculated one from the Materials Project"}, "ground_state": {"method": "r²SCAN+U", "program": "dft", "energy_above_hull_meV_per_atom": 94}, "notes_on_the_results": {"notes": ["By their coarse meshes of k-points, the list's energies can be several meV off.", "Spins are parallel out to 7.88 Å, and opposed in all of the Ni–Ni pairs at 8.13 Å and in all at 8.77 Å. The spins form alternating (100) layers, 7.3 Å apart.", "This is the lowest state found from 14 collinear starts. The list's distances and energies, per Ni, are from rougher runs with fewer k-points, on the structure relaxed from parallel spins. With the two compared states relaxed and with the full k-points, this state lies 64 meV per Ni below parallel spins. The list leaves out further states, from −45 up. In the list, the states at −46, −45, −0.2 and 0 are metals.", "The electrons with a U may settle in several states, and this is the lowest that a search found in this cell."]}}